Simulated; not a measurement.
{"formula": "Rb3KCu2Sb2", "space_group": "Pm", "property": "relaxed structure and formation energy", "method": {"name": "r²SCAN+rVV10", "program": "dft"}, "notes": ["The values with spin–orbit coupling rest on a further run, with no atom moved. All the others leave it out.", "The hull is built from a list of measured and predicted phases of these elements, in the same method. Most of those were relaxed by a learned potential and then loosely by DFT, which in a few left the potential's cell as it was.", "In our tests the cohesive energies of 22 transition metals missed by 0.4 eV per atom on average, and a compound carries its elements' errors in proportion.", "A label such as Rb1 counts that element's sites, in the structure's order.", "The formation energy is relative to bcc Rb, bcc K, fcc Cu and rhombohedral Sb.", "Our list of phases has no other structure of this formula, so none was compared.", "The gap in r²SCAN+rVV10 is typically 20 to 30% too narrow, by our tests."], "values": {"formation_energy_eV_per_atom": -0.377, "energy_above_hull_meV_per_atom": 43, "cohesive_energy_eV_per_atom": 2.54, "band_gap_eV": 1.37, "gap_is_direct": false, "least_direct_gap_eV": 1.39, "density_g_per_cm3": 4.03, "volume_Å3_per_atom": 34.3, "magnetic_order": "none", "formation_energy_with_spin_orbit_eV_per_atom": -0.376, "band_gap_with_spin_orbit_eV": 1.37, "least_direct_gap_with_spin_orbit_eV": 1.39, "dimensions_of_bonding": 3, "is_polar": true, "nearest_neighbours_Å": {"Cu–Sb": 2.49, "Rb–Cu": 3.59, "Rb–K": 3.59}, "neighbours": {"Rb1": "4 Cu (2 at 3.59 and 2 at 3.96 Å), 5 Rb at 3.63 to 4.56 Å, 4 Sb (1 at 3.72, 1 at 3.85 and 2 at 3.89 Å) and 2 K at 4.09 Å", "Rb2": "2 Cu at 3.63 Å, 5 Rb (1 at 3.63 and 4 at 4.11 to 4.56 Å), 4 Sb (1 at 3.64, 1 at 3.66 and 2 at 3.67 Å) and 2 K at 4.01 Å [2 more Cu at 4.33 Å]", "Rb3": "3 K (1 at 3.59, 1 at 4.16 and 1 at 4.55 Å), 4 Cu (2 at 3.62 and 2 at 3.93 Å), 4 Sb (1 at 3.73, 2 at 3.86 and 1 at 3.90 Å) and 4 Rb (2 at 3.91 and 2 at 4.11 Å)", "K": "7 Rb at 3.59 to 4.55 Å, 2 Cu at 3.60 Å and 4 Sb (3 at 3.65 and 1 at 3.69 Å) [2 more Cu at 4.45 Å]", "Cu": "2 Sb at 2.49 Å (177° apart), 2 Cu at 3.15 and 3.26 Å, 5 Rb at 3.59 to 3.96 Å and 1 K at 3.60 Å", "Sb1 and Sb2": "2 Cu at 2.49 Å (79 to 82° apart), 6 Rb at 3.64 to 3.90 Å and 2 K at 3.65 to 3.69 Å"}, "lowest_mixture_of_other_formulas": [{"formula": "Rb3K2CuSb2", "space_group": "R-3m", "share_of_atoms": 0.5, "formation_energy_eV_per_atom": -0.49, "structure_is_from": "OQMD"}, {"formula": "Rb5Sb4", "space_group": "Cm", "share_of_atoms": 0.188, "formation_energy_eV_per_atom": -0.566, "structure_is_from": "the Materials Project"}, {"formula": "Cu", "share_of_atoms": 0.188}, {"formula": "Rb2Sb", "space_group": "Pnma", "share_of_atoms": 0.125, "formation_energy_eV_per_atom": -0.549, "structure_is_by_analogy": true}], "energy_above_that_mixture_meV_per_atom": 43}, "structure": {"cell": {"a": 6.459, "b": 6.411, "c": 6.972, "beta": 108.09}, "sites": [["Rb", "1a", 0, 0, 0], ["Rb", "1a", 0.3469, 0, 0.6776], ["Rb", "1b", 0.0503, 0.5, 0.3326], ["K", "1b", 0.7116, 0.5, 0.6551], ["Cu", "2c", 0.5239, 0.246, 0.1709], ["Sb", "1a", 0.7591, 0, 0.4209], ["Sb", "1b", 0.3034, 0.5, 0.9189]], "relaxed_in": "r²SCAN+rVV10", "before_relaxation": {"source": "a calculated one from the Open Quantum Materials Database", "space_group": "Pm", "cell": {"a": 6.715, "b": 6.484, "c": 6.866, "beta": 107.54}, "sites": [["Rb", "1a", 0, 0, 0], ["Rb", "1a", 0.3401, 0, 0.666], ["Rb", "1b", 0.0327, 0.5, 0.3496], ["K", "1b", 0.6944, 0.5, 0.6822], ["Cu", "2c", 0.5166, 0.2501, 0.1787], ["Sb", "1a", 0.7558, 0, 0.4212], ["Sb", "1b", 0.2836, 0.5, 0.9304]]}}, "notes_on_the_results": {"notes": ["DFT reaches this structure both by itself and after a learned potential has taken the relaxation's first steps. No distortion of lower symmetry was looked for, except any that an order of spins or orbitals brings, so the crystal may be unstable against one.", "No moments survive from a start with parallel spins.", "The band gap is indirect, from the zone-boundary point k = (0.5, 0, −0.5) to Γ. The least direct gap lies at Γ. Here k is in the reciprocal axes of the conventional cell."], "on_the_method": {"known_error": "On compounds with a large volume per atom in our tests, it missed measured formation enthalpies by 0.06 eV per atom and volumes by 1.7% on average. Its competing phases and elements may have used any of our builds. Put on one zero, their energies agreed within 0.13 meV per atom in nine of ten, but about one magnetic run in fifty ended in another state."}}, "run_times": {"relaxation_and_ground_state": ["The learned potential PET-MAD, first guess at the structure, which DFT may not use (8 atoms): 15 s on 4 vCPUs (AMD EPYC).", "r²SCAN+rVV10 single point, 4 runs (8 atoms): from 12 s (3×3×3 k-mesh) to 31 s (36 k-points, spin-polarised) on 4 vCPUs, summing to 83 s.", "r²SCAN+rVV10 relaxation, 2 runs (8 atoms): 20 s (3×3×3 k-mesh, 4 steps) and 36 s (36 k-points, 8 steps) on 4 vCPUs (Intel Xeon).", "r²SCAN+rVV10 single point with band energies (8 atoms, 36 k-points, bands at 86 k-points): 13 s on 16 vCPUs (Intel Xeon).", "r²SCAN+rVV10 single point with band energies (8 atoms, 36 k-points, bands at 10 k-points): 13 s on 4 vCPUs (Intel Xeon).", "r²SCAN+rVV10+SOC single point with band energies (8 atoms, 3×3×3 k-mesh, bands at 12 k-points): 25 s on 16 vCPUs (Intel Xeon).", "Together these used 21 vCPU-minutes."]}}